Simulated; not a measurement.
{"formula": "C12H16AuS8", "space_group": "P1", "property": "optical response and colour of a metal", "method": {"name": "r²SCAN+rVV10", "program": "dft", "known_error": "In our tests on 21 metals, its reflectance near 633 nm missed the measured one by 4 percentage points in the median, but by 19 to 28 in copper, TiN and AuAl₂, and in an earlier test by 38 in VN."}, "notes": ["The spectrum is that of independent particles, without local fields or spin–orbit coupling. The free electrons' damping isn't calculated, but taken as 0.1 eV. The transitions between bands are smeared by 0.1 eV, and their lifetimes, which would smooth peaks and dips, are left out.", "A reflectance is a flat surface's at normal incidence, and the colour is that of its mirror reflection in daylight. They and ε are means over polarisations. The film is free-standing and has that mean ε, and the sunlight is AM1.5G. The sphere is far smaller than the wavelength, and a value for a range is a mean over photon energy.", "The lowest plasmon is taken as the first energy at which ε₁ rises through zero with an ε₂ under 2, or under 5 if that zero is sharp. The strongest peak of energy loss can lie far higher."], "structure": {"cell": {"a": 6.847, "b": 7.673, "c": 9.256, "alpha": 71.81, "beta": 74.62, "gamma": 74.18}, "sites": [["Au", "1a", -0.0011, -0.001, -0.0007], ["C", "1a", 0.0761, 0.1768, 0.6335], ["C", "1a", 0.1697, 0.443, 0.1676], ["C", "1a", 0.2116, 0.3867, 0.3316], ["C", "1a", 0.2622, 0.1677, 0.6676], ["C", "1a", 0.4251, 0.2645, 0.3456], ["C", "1a", 0.4229, 0.5751, 0.7573], ["C", "1a", 0.5991, 0.3499, 0.2287], ["C", "1a", 0.6164, 0.6153, 0.6364], ["C", "1a", 0.7381, 0.823, 0.3293], ["C", "1a", 0.7345, 0.7218, 0.6852], ["C", "1a", 0.8007, 0.6147, 0.8397], ["C", "1a", 0.9161, 0.8311, 0.3662], ["H", "1a", 0.0076, 0.512, 0.1664], ["H", "1a", 0.1919, 0.5114, 0.3715], ["H", "1a", 0.2053, 0.3214, 0.1204], ["H", "1a", 0.2636, 0.5433, 0.0925], ["H", "1a", 0.3314, 0.7023, 0.7912], ["H", "1a", 0.3264, 0.5201, 0.7127], ["H", "1a", 0.4306, 0.1264, 0.3326], ["H", "1a", 0.4678, 0.4687, 0.8593], ["H", "1a", 0.5898, 0.3518, 0.1124], ["H", "1a", 0.5895, 0.4926, 0.2335], ["H", "1a", 0.6399, 0.86, 0.6924], ["H", "1a", 0.6666, 0.6223, 0.9342], ["H", "1a", 0.7499, 0.2647, 0.2504], ["H", "1a", 0.7168, 0.4844, 0.615], ["H", "1a", 0.9124, 0.6776, 0.8604], ["H", "1a", 0.8701, 0.4678, 0.842], ["S", "1a", 0.0109, 0.2597, 0.4515], ["S", "1a", 0.1216, 0.9111, 0.227], ["S", "1a", 0.3051, 0.0902, 0.8571], ["S", "1a", 0.482, 0.2301, 0.5358], ["S", "1a", 0.5229, 0.7474, 0.4579], ["S", "1a", 0.6977, 0.8971, 0.1393], ["S", "1a", 0.8706, 0.0986, 0.7734], ["S", "1a", 0.9757, 0.7597, 0.5499]], "relaxed_in": "r²SCAN+rVV10", "starting_structure": "a measured one from the Crystallography Open Database"}, "values": {"unscreened_plasma_energy_of_free_electrons_eV": 1.15, "least_unscreened_plasma_energy_over_polarisations_eV": 0.61, "polarisation_of_plasmon_and_onset": "in the direction in which the crystal conducts best", "lowest_plasmon_eV": 0.8, "interband_onset_eV": null, "width_of_clear_window_above_plasmon_eV": 1.48, "reflectance_percent": {"450 nm": 16, "550 nm": 15, "633 nm": 13, "650 nm": 12}, "permittivity_at_633_nm": {"ε1": 4.5, "ε2": 0.18}, "interband_ε2": {"0.5 eV": 4.3, "0.75 eV": 1.2, "1 eV": 0.34, "1.25 eV": 0.15, "1.5 eV": 0.33, "2 eV": 0.13, "3 eV": 0.67, "5 eV": 1.6}, "colour_CIELAB": {"L*": 45, "a*": -2, "b*": -3, "C*": 4}, "sunlight_absorbed_by_an_opaque_piece_percent": 86, "daylight_through_a_10_nm_film_percent": 91, "width_of_hyperbolic_range_eV": 0.07, "absorption_of_a_small_sphere_in_water_um2_per_um3": {"400 to 700 nm": 1.3, "700 to 1350 nm": 0.93}, "mean_interband_ε2_from_800_to_2500_nm": 1.0}, "ground_state": {"method": "r²SCAN+rVV10", "program": "dft", "energy_above_hull_meV_per_atom": 115, "magnetic_order": "none"}, "notes_on_the_results": {"notes": ["The free electrons' plasma energy is 1.15 eV (1.6 nearly perpendicular to the ab plane, 1.1 at 5° from a and 0.6 nearly perpendicular to the ac plane). The plasmon is given for light polarised in the direction in which the crystal conducts best. With the transitions between bands, the lowest plasmon lies at 0.80 eV, where that polarisation's ε₁ rises through zero and ε₂, with the free electrons' part, is 1.5.", "Up to 8 eV, the mean ε₂ of the transitions between bands has 6 peaks, of which the lowest in energy and the most prominent are 4.5 at 0.5 eV, 8.9 at 3.5 eV, 2.9 at 4.7 eV and 5.2 at 7.8 eV. For light polarised in the direction in which the crystal conducts best, the ε₂ of the transitions between bands is already over 1 at 0.3 eV, the lowest energy that is looked at, so no onset is given. But it falls under 1 higher up. Counting only energies below 5 eV, it stays there longest from 0.80 eV, and that stretch ends at 2.27 eV. It stays under 1 from the plasmon up to 2.27 eV, which is a clear window of 1.48 eV.", "At 633 nm, depending on the polarisation, the reflectance runs from 7 to 16%, a contrast of 9 points.", "Between 0.5 and 5 eV, a small sphere of it in water absorbs with its most prominent peak at 3.64 eV, where its cross-section for each volume is 31 μm² per μm³ and ε is −1.9 + 5.2i for the polarisation that absorbs most. The sphere's plasmon needs ε₁ near −3.5 and a small ε₂.", "From 0.31 eV to 0.38 eV the crystal is hyperbolic: ε₁ is negative for one polarisation and positive for another, and in both larger in size than ε₂. The loss matters least at 0.34 eV, where ε is −12 + 8.5i at 4° from c and 4.9 + 4.5i at 21° from b. Its lower end is set by the positive ε₁, and just beyond it ε is 3.7 + 3.8i at 19° from b. Its upper end is set by the positive ε₁, and just beyond it ε is 5.9 + 6.0i at 26° from b.", "The remaining notes are on the crystal's structure and ground state.", "Its volume ends 6% smaller than in the measured structure from which it began. The calculation leaves out thermal and zero-point expansion.", "The ground state's Fermi level lies about 0.7 eV above a gap of about 0.7 eV, with 3 electrons between them for every 37 atoms, and about 0.4 eV below a gap of about 0.4 eV, with 1 hole between them for every 37 atoms."]}, "run_times": {"this_property": ["r²SCAN+rVV10 single point with independent-particle optics (37 atoms, 168 k-points, 84-point k-mesh for the optics, 206 bands, k·p interpolation between the k-points): 2.0 min on 16 vCPUs (AMD EPYC)."]}}